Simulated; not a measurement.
{"formula": "Li8PuS6", "space_group": "R-3", "property": "Bader charges", "method": {"name": "r²SCAN, with Bader's analysis of the density", "program": "our DFT code", "known_error": "In our tests on over 100 crystals, our DFT code's and VASP's mean charges of an element differed by 0.01 e in the median, and by about 0.3 e at most, in perchlorates, where our DFT code's match a calculation with all the electrons."}, "notes": ["A Bader charge is not an oxidation state: in a salt it's usually smaller, and in an alloy it also counts how the atoms share the space.", "Our own script averages the atoms' charges, and gives any maximum of the density on a bond between two like atoms of a non-metal or metalloid to those atoms.", "The values leave out spin–orbit coupling.", "The remaining notes are on the crystal's structure and ground state.", "A partly filled 5f shell has several states in r²SCAN, and a calculation can end in one that is up to 0.1 eV per atom above the lowest, with another gap and another ranking of the magnetic orders.", "r²SCAN puts the filled 5f levels of plutonium too high and the empty ones too low, so the real gap may be much wider than r²SCAN's.", "r²SCAN can choose the wrong magnetic order, or give one to a crystal that really has none."], "caution": "The crystal's structure or ground state is in some doubt; see the notes after the results.", "structure": {"cell": {"a": 6.839, "c": 19.157}, "sites": [["Li", "6c", 0, 0, 0.3379], ["Li", "18f", 0.0092, 0.3528, 0.8773], ["Pu", "3a", 0, 0, 0], ["S", "18f", 0.0061, 0.3255, 0.081]], "relaxed_in": "r²SCAN", "starting_structure": "a calculated one from the Alexandria database"}, "values": {"mean_charges_e": {"Li": 0.89, "Pu": 1.98, "S": -1.51}, "mean_basin_volumes_Å3": {"Li": 3.6, "Pu": 18.4, "S": 35.2}}, "ground_state": {"method": "r²SCAN", "program": "our DFT code", "energy_above_hull_meV_per_atom": 6, "magnetic_order": "ferromagnetic", "kind_of_order_is_decided_in_this_method": false}, "notes_on_the_results": {"notes": ["The remaining notes are on the crystal's structure and ground state.", "The ground state's moments on plutonium are the spins alone, without the orbital moments that spin–orbit coupling brings. The real moments on plutonium, and their order, may be quite different, or they may vanish.", "The magnetic order is undecided, since the lowest states are too close to rank with confidence.", "The gap depends on the order: in r²SCAN and on the same k-points, another state, with opposed spins and no net moment, has a gap that is 0.12 eV wider.", "A distortion to a lower symmetry strains the crystal by up to 0.4% and shifts atoms by up to 0.01 Å, which is averaged out in the structure that is given."]}, "run_times": {"this_property": ["Our DFT code, r²SCAN single point with Bader charges (30 atoms, 80 k-points, spin-polarised): 2.5 min on 16 vCPUs (Intel Xeon)."]}}